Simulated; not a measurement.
{"formula": "YTi3Fe8", "space_group": "R3m", "property": "relaxed structure and formation energy", "method": {"name": "r²SCAN", "program": "dft", "known_error": "On magnetic metals in our tests, it missed measured formation enthalpies by 0.08 eV per atom and volumes by 2% on average. Its competing phases and elements may have used any of our builds. Put on one zero, their energies agreed within 0.13 meV per atom in nine of ten, but about one magnetic run in fifty ended in another state."}, "notes": ["A learned potential took the relaxation's first steps, and DFT finished it. No distortion of lower symmetry was looked for, except any that an order of spins or orbitals brings, so the crystal may be unstable against one.", "The hull is built from a list of measured and predicted phases of these elements, in the same method. Most of those were relaxed by a learned potential and then loosely by DFT, which in a few left the potential's cell as it was.", "In our tests the cohesive energies of 22 transition metals missed by 0.4 eV per atom on average, and a compound carries its elements' errors in proportion.", "The states at the Fermi level are averaged over about 0.1 eV.", "A label such as Ti1 counts that element's sites, in the structure's order.", "The formation energy is relative to hcp Y (ferromagnetic in r²SCAN, unlike the real metal; the moments lower that metal by about 40 meV per Y atom), ω-Ti (lower in r²SCAN than its usual form) and ferromagnetic bcc Fe.", "Our list of phases has no other structure of this formula, so none was compared.", "r²SCAN puts the magnetic metals Cr, Fe and Co too low in energy beside many of their compounds, so one that has been made can seem unstable, most of all where that element is among its competing phases. In our tests, the formation energies of CoSb, Co₂P, Zr₂Co, HfCo₂, FeGe, FeSi and Cr₃Si lay about 0.1 to 0.2 eV per atom above measured ones, but those of Pt's alloys with Cr or Fe (CrPt₃, FePt, FePt₃ and Fe₃Pt) lay about as far below.", "r²SCAN can give a metal moments that are too large, or that the real one lacks, and can choose the wrong order."], "values": {"formation_energy_eV_per_atom": -0.138, "energy_above_hull_meV_per_atom": 29, "cohesive_energy_eV_per_atom": 4.76, "band_gap_eV": 0.0, "states_at_fermi_level_per_eV_per_atom": 0.57, "unenhanced_sommerfeld_coefficient_mJ_per_K2_per_mol_of_atoms": 1.34, "density_g_per_cm3": 6.64, "volume_Å3_per_atom": 14.16, "magnetic_order": "ferrimagnetic", "kind_of_order_is_decided_in_this_method": true, "net_moment_μB_per_formula_unit": 13.51, "dimensions_of_bonding": 3, "is_polar": true, "nearest_neighbours_Å": {"Fe–Fe": 2.42, "Ti–Fe": 2.79, "Y–Fe": 2.89}, "neighbours": {"Y": "12 Fe (3 at 2.89, 6 at 2.93 and 3 at 2.95 Å) and 4 Ti (3 at 3.05 and 1 at 3.08 Å)", "Ti1": "12 Fe (3 at 2.79, 3 at 2.88 and 6 at 2.89 Å), 3 Ti at 3.00 Å and 1 Y at 3.08 Å", "Ti2": "12 Fe (3 at 2.82, 6 at 2.87 and 3 at 2.89 Å) and 4 Ti (1 at 2.94 and 3 at 3.00 Å)", "Ti3": "12 Fe (6 at 2.87, 3 at 2.91 and 3 at 3.04 Å), 1 Ti at 2.94 Å and 3 Y at 3.05 Å", "Fe1": "6 Fe (3 at 2.50 and 3 at 2.53 Å), 3 Y at 2.89 Å and 3 Ti at 2.91 Å [icosahedron]", "Fe2": "6 Fe (3 at 2.42 and 3 at 2.43 Å) and 6 Ti (3 at 2.88 and 3 at 2.89 Å) [icosahedron]", "Fe3": "6 Fe at 2.43 to 2.53 Å, 4 Ti (1 at 2.82, 2 at 2.89 and 1 at 3.04 Å) and 2 Y at 2.93 Å [icosahedron]", "Fe4": "6 Fe at 2.42 to 2.50 Å, 5 Ti (1 at 2.79 and 4 at 2.87 Å) and 1 Y at 2.95 Å [icosahedron]"}, "lowest_mixture_of_other_formulas": [{"formula": "TiFe2", "space_group": "Fd-3m", "share_of_atoms": 0.75, "formation_energy_eV_per_atom": -0.218, "structure_is_by_analogy": true}, {"formula": "Y6Fe23", "space_group": "Fm-3m", "share_of_atoms": 0.21, "formation_energy_eV_per_atom": -0.017, "structure_is_from": "the Materials Project"}, {"formula": "Y", "share_of_atoms": 0.04}], "energy_above_that_mixture_meV_per_atom": 29}, "structure": {"cell": {"a": 4.93, "c": 24.215}, "sites": [["Y", "3a", 0, 0, 0], ["Ti", "3a", 0, 0, 0.1273], ["Ti", "3a", 0, 0, 0.4995], ["Ti", "3a", 0, 0, 0.621], ["Fe", "3a", 0, 0, 0.3121], ["Fe", "3a", 0, 0, 0.8128], ["Fe", "9b", 0.1657, 0.8343, 0.3986], ["Fe", "9b", 0.1678, 0.8322, 0.8934]], "relaxed_in": "r²SCAN", "before_relaxation": {"source": "a guess, made by putting other elements into a known structure and scaling its cell", "space_group": "R3m", "cell": {"a": 4.924, "c": 24.186}, "sites": [["Y", "3a", 0, 0, 0], ["Ti", "3a", 0, 0, 0.1257], ["Ti", "3a", 0, 0, 0.5], ["Ti", "3a", 0, 0, 0.6241], ["Fe", "3a", 0, 0, 0.3123], ["Fe", "3a", 0, 0, 0.8126], ["Fe", "9b", 0.1663, 0.8337, 0.3974], ["Fe", "9b", 0.1674, 0.8326, 0.8945]]}}, "notes_on_the_results": {"notes": ["The TiFe₂ in the mixture lies 7 meV per atom below a measured form, which is in space group P6_3/mmc (COD 1539904)."]}, "run_times": {"relaxation_and_ground_state": ["The learned potential PET-OMat, first guess at the structure, which DFT may not use (12 atoms): 11 s on 4 vCPUs (AMD EPYC).", "r²SCAN single point (12 atoms, 64 k-points, spin-polarised): 40 s on 4 vCPUs (AMD EPYC).", "r²SCAN relaxation, 2 runs (12 atoms, 256 k-points, spin-polarised): 26 s (6 steps) and 61 s (7 steps) on 16 vCPUs (AMD EPYC).", "r²SCAN single point, 19 runs (12 atoms, 256 k-points, light settings): from 16 s to 60 s (spin-polarised) on 4 vCPUs (AMD EPYC), summing to 12 min.", "r²SCAN single point, 46 runs (spin-polarised): from 12 s (24 atoms, 128 k-points, light settings) to 97 s (12 atoms, 256 k-points, light settings) on 16 vCPUs (AMD EPYC), summing to 25 min.", "r²SCAN single point with band energies (12 atoms, 500 k-points, bands at 150 k-points, spin-polarised): 33 s on 16 vCPUs (AMD EPYC).", "Together these used 8.1 vCPU-hours."]}}